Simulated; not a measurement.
{"molecule": "Ru(C4H6)", "what": "The cross section and rate for the ionisation of (butadiene)ruthenium by electrons, with its polarisability, in the gas", "formula": "C4H6Ru", "ligands": {"C4H6": "butadiene"}, "about": "Each species is calculated as one molecule in vacuum, in its lowest form found. Molecules are chosen to fill series, and some have never been made.", "series": ["The ions of M(C4H6), in the gas", "The ions of RuL (L neutral), in the gas", "The ions of Ru(C4H6)(CO)ₙ, in the gas"], "method": {"structure": "The lowest form found of the neutral, a singlet, from starts that the learned potential OrbMol-v2 proposed. It was relaxed in ωB97X-D3(BJ), in PySCF.", "cross_section": "The binary-encounter-Bethe (BEB) model of Kim and Rudd (Phys. Rev. A 50, 3954), a formula with no fitted constant, on the binding and kinetic energies of Hartree–Fock orbitals from PySCF 2.15.1. Those are in def2-TZVP. The level with the largest share (65%) of the orbital that ωB97X-D3(BJ)'s ion lacks is moved to ωB97M-V's vertical ionisation energy, as is any that lies above that, and the others keep Hartree–Fock's energies, which are often too deep. The rates depend strongly on those levels, so they're rougher than the peak. It's the total over all the ions that a collision gives, but leaves out excitation followed by autoionisation. Orbitals of like energies are listed together. Atoms beyond Ne have that basis uncontracted, and SBKJC core potentials, after Huo and Kim (Chem. Phys. Lett. 319, 576). Ionisation from those cores is left out.", "on_G₀W₀'s_levels": "The same sum, on ωB97X-D3(BJ)'s orbitals in that basis, with their binding energies from PySCF's G₀W₀ (density-fitted, by analytic continuation), and with no level moved. Each estimates a band of the photoelectron spectrum, without spin–orbit coupling, though beyond about 20 eV a real band often breaks up into satellites. Levels that DFT puts deeper than 40 eV only keep DFT's energies, and are marked so. A level's make-up is Löwdin's, in the free atoms' orbitals.", "dipole_and_polarisability": "ωB97M-V without its VV10 term, in PySCF, with all electrons in x2c-TZVPPall and diffuse functions. The polarisability is the electronic part alone, from the dipole in small static fields."}, "checks_against_measurements": ["On 1 measured peak cross section of a transition metal's compound, BEB on Hartree–Fock's levels is off by 0.30 Å² (2.0%), but that is too few to judge. BEB on G₀W₀'s levels is off by 9.7%.", "The rates, and the cross sections away from the peak, aren't checked.", "On 23 measured first photoelectron bands of transition metals' compounds (mostly closed shells), G₀W₀ is off by a mean of 0.25 eV (2.6%) and at most 0.7 eV, which passes the limit of 5% that was set beforehand. Their deeper levels aren't checked.", "On 16 measured polarisabilities (of hydrides, halides, three metallocenes and OsO4), ωB97M-V is off by a mean of 0.31 Å³ (3.6%), which passes the limit of 6% that was set beforehand, as do its trends. It had no case like this one, so this counts as unchecked."], "vertical_ionisation_energy_eV": {"ωB97M-V": 6.43, "PBE0-D3(BJ)": 6.36, "r²SCAN-D4": 6.36, "B2GP-PLYP-D3(BJ)": 6.5, "CCSD(T)": 6.55}, "Hartree–Fock_orbitals_[binding_eV,kinetic_eV,electrons]": [[8.5, 54.8, 2, "moved to the ionisation energy"], [8.7, 51.4, 2], [9.0, 60.7, 2], [9.6, 64.4, 2], [9.7, 37.2, 2], [11.5, 30.5, 2], [13.7, 33.9, 2], [13.8, 29.5, 2], [14.6, 33.1, 2], [15.9, 30.5, 2], [18.0, 27.6, 2], [19.2, 34.0, 2], [22.9, 35.8, 2], [25.8, 39.7, 2], [29.3, 40.4, 2], [58.2, 59.3, 6], [85.4, 36.9, 2], [305.0, 435.9, 8]], "BEB_cross_section_Å²": {"8 eV": 0.404, "10 eV": 1.25, "12 eV": 2.66, "15 eV": 4.87, "20 eV": 8.46, "30 eV": 13.3, "50 eV": 16.9, "70 eV": 17.5, "100 eV": 16.9, "200 eV": 13.4, "500 eV": 7.84, "1000 eV": 4.75}, "its_peak": {"eV": 70, "Å²": 17.5}, "BEB_rate_coefficient_for_Maxwellian_electrons_m³_per_s": {"kT = 2 eV": {"value": 1.6e-15, "with_the_methods'_highest_and_lowest_ionisation_energies": [1.5e-15, 1.6e-15]}, "kT = 3 eV": {"value": 8e-15, "with_the_methods'_highest_and_lowest_ionisation_energies": [7.8e-15, 8.2e-15]}, "kT = 5 eV": {"value": 3.6e-14, "with_the_methods'_highest_and_lowest_ionisation_energies": [3.6e-14, 3.7e-14]}, "kT = 10 eV": {"value": 1.5e-13, "with_the_methods'_highest_and_lowest_ionisation_energies": [1.5e-13, 1.5e-13]}}, "on_G₀W₀'s_levels": {"G₀W₀_levels_[binding_eV,kinetic_eV,electrons,make-up]": [[6.4, 62.0, 2, "91% Ru 4d"], [7.3, 61.0, 4, "88% Ru 4d"], [8.6, 46.0, 2, "49% Ru 4d, 46% C 2p"], [9.5, 40.2, 2, "69% C 2p, 24% Ru 4d"], [10.9, 30.9, 2, "82% C 2p"], [12.7, 34.7, 2, "73% C 2p, 20% H 1s"], [13.0, 30.5, 2, "57% C 2p, 37% H 1s"], [13.6, 33.9, 2, "65% C 2p, 26% H 1s"], [14.6, 30.7, 2, "69% C 2p, 22% H 1s"], [16.4, 27.4, 2, "62% C 2p, 25% H 1s"], [17.4, 35.0, 2, "35% C 2p, 34% H 1s"], [20.2, 36.8, 2, "39% C 2s, 31% C 2p"], [22.4, 40.8, 2, "55% C 2s, 20% C 2p"], [25.0, 41.2, 2, "65% C 2s"], [50.8, 59.9, 4, "98% Ru 4p", "DFT's"], [51.6, 59.3, 2, "98% Ru 4p", "DFT's"], [74.5, 37.2, 2, "96% Ru 4s", "DFT's"], [279.2, 435.5, 8, "99% C 1s", "DFT's"]], "BEB_cross_section_Å²": {"8 eV": 0.622, "10 eV": 2.06, "12 eV": 3.76, "15 eV": 6.45, "20 eV": 10.6, "30 eV": 15.9, "50 eV": 19.7, "70 eV": 20.2, "100 eV": 19.3, "200 eV": 15.1, "500 eV": 8.81, "1000 eV": 5.32}, "its_peak": {"eV": 66, "Å²": 20.2}, "BEB_rate_coefficient_for_Maxwellian_electrons_m³_per_s": {"kT = 2 eV": 2.3e-15, "kT = 3 eV": 1.1e-14, "kT = 5 eV": 4.7e-14, "kT = 10 eV": 1.8e-13}, "agreement": "Its first level, at 6.44 eV, is within 1% of ωB97M-V's vertical ionisation energy. Its peak is 15% above that on Hartree–Fock's levels, and its rate at kT = 3 eV is 38% above theirs."}, "in_ωB97M-V": {"dipole_moment_D": 2.31, "mean_polarisability_Å³": 11.9}, "atoms_in_ωB97X-D3(BJ)_Å": "Ru 0.000 0.000 0.000; C -1.831 0.624 -0.704; C -1.266 1.589 0.203; C 0.063 2.039 -0.066; C 0.724 1.490 -1.222; H -1.833 0.803 -1.777; H -2.737 0.125 -0.358; H -1.729 1.843 1.152; H 0.584 2.628 0.683; H 1.798 1.663 -1.278; H 0.243 1.507 -2.198", "run_times": ["ωB97X-D3(BJ) relaxations of a neutral species, with its vibrations, and its single points in four functionals and with spin–orbit coupling, and its ions at that structure, its Hartree–Fock orbitals and its dipole in small fields, in PySCF (11 atoms): 632 s on 8 vCPUs (Intel Xeon).", "ωB97X-D3(BJ) single points of a neutral and its cation, with the neutral's Hartree–Fock orbitals and G0W0 levels, in PySCF (11 atoms): 63 s on 4 vCPUs (Intel Xeon)."]}